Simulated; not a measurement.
{"formula": "Pt2Zn", "space_group": "I4/mmm", "property": "Bader charges", "method": {"name": "r²SCAN, with Bader's analysis of the density", "program": "our DFT code", "known_error": "In our tests on over 100 crystals, our DFT code's and VASP's mean charges of an element differed by 0.01 e in the median, and by about 0.3 e at most, in perchlorates, where our DFT code's match a calculation with all the electrons."}, "notes": ["A Bader charge is not an oxidation state: in a salt it's usually smaller, and in an alloy it also counts how the atoms share the space.", "Our own script averages the atoms' charges, and gives any maximum of the density on a bond between two like atoms of a non-metal or metalloid to those atoms.", "Electrons between the atoms, as in an electride, count as an atom's unless the density has a maximum there.", "The values leave out spin–orbit coupling."], "caution": "The crystal's structure or ground state is in some doubt; see the notes after the results.", "values": {"mean_charges_e": {"Pt": -0.34, "Zn": 0.69}, "mean_basin_volumes_Å3": {"Pt": 16.9, "Zn": 9.8}}, "structure": {"cell": {"a": 2.791, "c": 11.187}, "sites": [["Pt", "4e", 0, 0, 0.3417], ["Zn", "2a", 0, 0, 0]], "relaxed_in": "r²SCAN", "starting_structure": "a calculated one, made by putting other elements into a structure from the Materials Project or the Crystallography Open Database and relaxing it with the learned potential PET-OMat"}, "ground_state": {"method": "r²SCAN", "program": "our DFT code", "energy_above_hull_meV_per_atom": 17, "magnetic_order": "none"}, "notes_on_the_results": {"notes": ["The remaining notes are on the crystal's structure and ground state.", "Another structure of this formula, one built by analogy with a form of Pd₂Zn, in space group Pnma, lies 12 meV per atom below the crystal."]}, "run_times": {"this_property": ["Our DFT code, r²SCAN single point with Bader charges (3 atoms, 4,608 k-points): 20 s on 4 vCPUs (Intel Xeon)."]}}